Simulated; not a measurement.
{"formula": "LiNbAs2O7", "space_group": "P1", "property": "point defect", "of": {"defect": "C on O's site", "site": ["O", "1a", 0.2137, 0.705, 0.8228]}, "method": {"name": "r²SCAN supercell at one k-point, searched from several starting structures in PBEsol, corrected for its size, and set against HSE06's band edges", "program": "VASP 6.6.1, with our DFT code for the band edges and the permittivity, and pydefect 0.10.1 for the correction", "known_error": "Twenty-four acceptors' levels were 0.26 eV from measured ones on average, and mostly too deep; formation energies were 0.5 eV off for Schottky and Frenkel pairs, nearly all in halides, and a like calculation of neutral oxygen vacancies was 0.8 eV off."}, "notes": ["Charges from +2 to −2 were calculated, in a supercell of 66 atoms whose images lie 10.1 Å apart. There, at one mean-value k-point, away from Γ, VASP relaxed 17 defect structures with PBEsol, and then, with r²SCAN, the best at each charge that the defect held. A relaxation stops, often at its first step in the second functional, once it is predicted to gain under 4 meV more in the first or 8 meV in the second, and that gain is counted. One that runs out of steps may have up to 50 meV left. The size correction (after Kumagai and Oba) uses a static permittivity of 9.3 to 15.9 by axis. Of two sites it is on the one that is lowest at a charge of −2, by 0.72 eV in PBEsol. Its other charges were started only there, and on another site its levels may differ. Of the seven sites that O has, only three were calculated.", "Only the nearest neighbours are listed, so longer bonds may be left out.", "The remaining notes are on the crystal's structure and ground state.", "In a wide-gap oxide of Ti, V, Nb, Ta, Mo or W, the gap in r²SCAN is typically 0 to 15% below the measured edge of absorption, by our tests."], "caution": "Some of these results are doubtful; see the notes after them.", "values": {"stable_charges": null, "transition_levels": null, "formation_energy_with_fermi_level_at_valence_band_top_eV": null, "formation_energy_with_fermi_level_in_mid_gap_eV": null}, "structure": {"cell": {"a": 5.055, "b": 5.184, "c": 6.157, "alpha": 109.6, "beta": 100.72, "gamma": 98.46}, "sites": [["Li", "1a", 0, 0, 0], ["Nb", "1a", 0.6222, 0.1454, 0.419], ["As", "1a", 0.1133, 0.7412, 0.5537], ["As", "1a", 0.466, 0.5383, 0.96], ["O", "1a", 0.2137, 0.705, 0.8228], ["O", "1a", 0.3211, 0.1767, 0.2532], ["O", "1a", 0.3975, 0.8043, 0.4601], ["O", "1a", 0.6309, 0.4143, 0.732], ["O", "1a", 0.7106, 0.8586, 0.133], ["O", "1a", 0.8906, 0.4387, 0.3637], ["O", "1a", 0.9639, 0.0148, 0.636]], "relaxed_in": "r²SCAN", "starting_structure": "a calculated one from the Alexandria database"}, "ground_state": {"method": "r²SCAN", "program": "our DFT code", "energy_above_hull_meV_per_atom": 50, "magnetic_order": "none"}, "notes_on_the_results": {"notes": ["The band edges are HSE06's, by our DFT code, 4.3 eV apart. Aligned by the mean electrostatic potential, HSE06's valence-band top lies 0.52 eV below r²SCAN's, and its conduction-band bottom 0.46 eV above r²SCAN's, whose gap is 3.31 eV with the supercell's settings. Unless it is said below, a deep level stays put while those edges move, so its depth changes by that edge's shift.", "The defect's levels aren't settled, since at a charge of +2 and −2 the whole cell rearranged. Started from the same rearrangement, the perfect supercell gains nothing that matters in PBEsol, so the rearrangement is the defect's own, and reaches too far for this cell.", "The study goes on without counting those runs of the defect, so none of the numbers below is settled. That leaves no calculated state at a charge of +2, though one there may be stable. It may lie far lower, so any formation energy below may be far too high, and any charge beyond those that were calculated is a guess. As the Fermi level rises through the gap, the defect's charge goes from +1 to 0, then −2. (+1/0) lies 2.76 eV above the valence-band top and 1.53 eV below the conduction-band bottom. (0/−2) lies 3.46 eV above the valence-band top and 0.83 eV below the conduction-band bottom. It takes more than one electron at once (negative U), and there the charge −1 lies 0.17 eV higher.", "At a charge of −2, it has 2 As at 1.74 to 1.78 Å and 1 Li at 2.09 Å, where O had 2 As at 1.72 to 1.87 Å and 1 Li at 2.12 Å. At a charge of 0, it has 1 O at 1.37 Å and 2 As at 1.87 to 1.94 Å, where O had 2 As at 1.72 to 1.87 Å, and lies 0.6 Å off the site, and one O atom has moved 1.0 Å towards the defect's site. At a charge of +1, with one unpaired electron and 75% of the atoms' spin on one C and one Nb, it has 1 O at 1.31 Å and 1 As at 1.98 Å, where O had 2 As at 1.72 to 1.87 Å (of which 1 As is now 1.94 Å away), and lies 0.7 Å off the site, and one O atom has moved 1.0 Å towards the defect's site.", "Formation energy, not settled: 4.78 eV with the Fermi level in mid-gap (2.63 eV at the valence-band top and 3.73 eV at the conduction-band bottom), under the conditions of growth that favour the defect most, with chemical potentials, counted from the elements at 0 K, of −1.19 eV for C and −1.45 eV for O, in equilibrium with solid As₂O₃ from the Materials Project, solid NbO(AsO₄) from OQMD, solid Nb₉O₂₁(AsO₄) from the Materials Project and solid CO₂ from the Materials Project. These energies put the crystal 50 meV per atom above its competing phases of other formulas, so it is taken as level with them, which narrows the chemical potentials' range or fixes them.", "At a charge of 0 the defect can capture a hole from the valence-band top, which frees 2.76 eV. Its luminescence isn't settled, since its levels aren't, so these numbers are only for information. The atoms then move, by 2.0 amu^½ Å in mass-weighted distance, and give 0.88 eV to phonons, so the emission peaks at 1.88 eV. Of that relaxation, 0.35 eV is the correction for the cell's size, mostly for the ions' polarisation beyond it. The motion and its forces are only those within the cell. By the forces that set off that motion, the phonons' mean energy is 75 meV, and so the Huang–Rhys factor is 12. That makes the band 0.61 eV wide at half its height in the cold, and 0.64 eV at 300 K. The two states' parabolas cross 1.00 eV up, which is the classical barrier to capture without light. Any error in HSE06's gap passes into these energies.", "At a charge of +2, 0 and −2 at least one starting structure didn't settle, or rearranged the whole cell, and is left out. It didn't settle on every site, so a lower one may have been missed.", "These further numbers aren't settled. States at a charge of +2 and −2 aren't counted, since the whole cell rearranged. If they are counted, then by r²SCAN's own states, at +2, +1, 0, −1 and −2, (+2/+1) lies 1.73 eV above the valence-band top, and (0/−2) lies 1.30 eV below the conduction-band bottom."]}, "run_times": {"this_property": ["Our DFT code, r²SCAN single point (11 atoms, 80 k-points): 26 s on 4 vCPUs (Intel Xeon).", "Our DFT code, HSE06 single point with band energies (11 atoms, 45 k-points, bands at 3 k-points): 55 s on 16 vCPUs (Intel Xeon).", "Our DFT code, r²SCAN single point with band energies (11 atoms, 140 k-points, bands at 4 k-points): 39 s on 4 vCPUs (Intel Xeon).", "Our DFT code, r²SCAN DFPT Γ-point phonons, permittivity and Born charges with their ground state (11 atoms, 80 k-points, further k-points of its own for the field's response): 47 s on 16 vCPUs (Intel Xeon).", "pydefect, finite-size charge corrections, 21 runs: 2 to 3 s each on 4 vCPUs (AMD EPYC), summing to 53 s.", "Its runs, timed or not, include those on the perfect crystal, and any on an element, but not those behind its hull of competing phases."]}}